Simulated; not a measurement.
{"formula": "AcCoAsO6", "space_group": "C2", "property": "orbital make-up of the electronic states", "method": {"name": "r²SCAN+U (U = 2.3 eV on Co), with Löwdin's projections of the states", "program": "our DFT code", "known_error": "In our tests on eleven compounds of Cr to Ni, VASP's U, which acts on other orbitals than our DFT code's, gave the d states 1 to 9 points more of the valence edge, in one made the lowest empty state another band's, and moved the d states' centre up by up to 0.4 eV and the anion's p down by up to 0.6 in the five where those were compared, while another choice of orbitals often changes a share by 10 to 60% of itself."}, "notes": ["Our DFT code projects the states on free atoms' orbitals, made orthogonal by Löwdin's method, and our own script averages over energy, so counts and shares are approximate.", "A shell's centre is the mean energy of the middle 80% of its filled states, over all its element's atoms, and its marks are the means around their 10% and 90% points. Its count includes its share of the bonds, so a formally empty shell has one too.", "What a shell has below the lowest energy that is counted, as in the 2s bands of N, O and F, is left out, so its count can be short.", "Energies are from the valence-band top, and states are counted down to −12 eV, or −17 for As 4s. A shell may have gaps between its marks, so its centre is a mean and needn't be a level. Weight in a distant band can pull a mark far out, and the centre too.", "The U lowers the filled states of the shell that it acts on and raises the empty ones, so these figures depend on its size.", "The shares of the highest filled and the lowest empty state are means over any states that are degenerate with them. Those within 0.3 eV can differ, since a flatter band nearby can outweigh that state.", "The rest of the states lies in shells that aren't named, such as most elements' outer s, or in no orbital, as between the atoms. Most metals' empty p shells aren't projected on, so their neighbours' counts and shares take in part of that weight.", "The d shell of Ac is wide enough to take in part of the neighbours' states, so its weight in the filled states can be too high.", "The f shell of Ac is empty in the free atom, so its count is mixed in from other states, and its weight in the filled states depends much on the projection.", "The values leave out spin–orbit coupling.", "The remaining notes are on the crystal's structure and ground state.", "The crystal's structure is within 0.1 Å of space group P312.", "In our tests on oxides, the gap in r²SCAN with a U missed measured ones by 0.5 eV on average, and was about as often too wide as too narrow.", "r²SCAN+U can choose the wrong magnetic order, or give one to a crystal that really has none.", "With a U, an order of the d orbitals can distort a crystal far more than it really does."], "caution": "The crystal's structure or ground state is in some doubt; see the notes after the results.", "values": {"filled_shells": {"Co 3d": {"electrons_per_atom": 6.9, "centre_eV": -3.23, "lower_mark_eV": -5.7, "upper_mark_eV": -0.6}, "Ac 6d": {"electrons_per_atom": 0.9, "centre_eV": -2.99, "lower_mark_eV": -5.9, "upper_mark_eV": -1.0}, "Ac 5f": {"electrons_per_atom": 0.4, "centre_eV": -2.33, "lower_mark_eV": -5.4, "upper_mark_eV": -0.6}, "As 4s": {"electrons_per_atom": 0.7, "centre_eV": -8.85, "lower_mark_eV": -10.3, "upper_mark_eV": -6.9}, "As 4p": {"electrons_per_atom": 1.1, "centre_eV": -5.2, "lower_mark_eV": -6.0, "upper_mark_eV": -2.6}, "O 2p": {"electrons_per_atom": 4.8, "centre_eV": -2.55, "lower_mark_eV": -5.6, "upper_mark_eV": -0.6}}, "shares_within_0.3_eV_of_the_valence_band_top_percent": {"O 2p": 68, "Co 3d": 28, "Ac 5f": 1, "Ac 6d": 1, "the rest": 2}, "shares_within_0.3_eV_of_the_conduction_band_bottom_percent": {"Co 3d": 76, "O 2p": 20, "Ac 6d": 1, "Ac 5f": 1, "the rest": 1}, "shares_of_the_highest_filled_state_percent": {"O 2p": 72, "Co 3d": 26, "Ac 5f": 1, "the rest": 1}, "shares_of_the_lowest_empty_state_percent": {"Co 3d": 79, "O 2p": 16, "Ac 6d": 1, "As 4s": 1, "As 4p": 1, "the rest": 2}}, "structure": {"cell": {"a": 4.945, "b": 8.491, "c": 5.396, "beta": 90.65}, "sites": [["Co", "2a", 0, 0, 0], ["Ac", "2b", 0, 0.3311, 0.5], ["As", "2a", 0, 0.6626, 0], ["O", "4c", 0.1131, 0.8264, 0.1939], ["O", "4c", 0.1875, 0.5238, 0.1948], ["O", "4c", 0.1977, 0.1363, 0.1945]], "relaxed_in": "r²SCAN+U (U = 2.3 eV on Co)", "starting_structure": "a calculated one from the Alexandria database"}, "ground_state": {"method": "r²SCAN+U", "program": "our DFT code", "energy_above_hull_meV_per_atom": 107, "magnetic_order": "antiferromagnetic"}, "notes_on_the_results": {"notes": ["The remaining notes are on the crystal's structure and ground state.", "The crystal's relaxation began in space group P312 with 9 atoms in the primitive cell, and didn't keep that symmetry.", "The electrons with a U may settle in several states, and this is the lowest that a search found in this cell."]}, "run_times": {"this_property": ["Our DFT code, r²SCAN+U single point with density of states (18 atoms, 96 k-points, 972-point k-mesh for the density of states, spin-polarised): 6.5 min on 16 vCPUs (Intel Xeon)."]}}